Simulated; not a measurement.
{"formula": "Fe3PdP2", "space_group": "Pmc2_1", "property": "magnetic moments under pressure", "method": {"name": "r²SCAN, from cells of slightly less and more volume with the shape and atoms relaxed, at 0 K", "program": "dft", "known_error": "In our tests of r²SCAN on three strongly magnetic metals, the net moment's fall with pressure was within 12% of the measured one in two of them, but three times too small in YFe₂, and in 29 crystals whose d ln m/d ln V was 1 or more, another meta-GGA found no magnetic order in half, and typically differed by a factor of two in the rest."}, "notes": ["The remaining notes are on the crystal's structure and ground state.", "r²SCAN puts the magnetic metals Cr, Fe and Co too low in energy beside many of their compounds, so one that has been made can seem unstable, most of all where that element is among its competing phases.", "r²SCAN can give a metal moments that are too large, or that the real one lacks, and can choose the wrong order."], "values": {"log_moment_slope_with_log_volume": 1.41, "hydrostatic_bulk_modulus_GPa": 180}, "structure": {"cell": {"a": 3.638, "b": 6.557, "c": 5.963}, "sites": [["Fe", "2a", 0, 0.0862, 0], ["Fe", "2a", 0, 0.3124, 0.3792], ["Fe", "2b", 0.5, 0.1827, 0.6686], ["Pd", "2b", 0.5, 0.4122, 0.0499], ["P", "2a", 0, 0.3575, 0.7515], ["P", "2b", 0.5, 0.1188, 0.3057]], "relaxed_in": "r²SCAN", "starting_structure": "a guess, made by putting other elements into another crystal's structure, and relaxing or resizing it with learned potentials"}, "ground_state": {"method": "r²SCAN", "program": "dft", "energy_above_hull_meV_per_atom": 52, "magnetic_order": "antiferromagnetic"}, "notes_on_the_results": {"notes": ["With 2% less and more volume (steps of 0.02 in ln V), and the shape and atoms relaxed, in the same magnetic order, the pressure changes by +3.80 and −3.42 GPa, which is a bulk modulus of 180 GPa. Each 1% of volume changes a by 0.34%, b by 0.26% and c by 0.39%.", "The integral of the spin density's size, which is 0.89 μB per atom, changes by −2.84% when squeezed and by +2.81% when stretched, so d ln m/d ln V is 1.41."]}, "run_times": {"this_property": ["r²SCAN relaxation in a fixed cell, 6 runs (24 atoms, 300 k-points, spin-polarised): from 2.9 min (2 steps) to 5.8 min (4 steps) on 16 vCPUs (Intel Xeon), summing to 26 min."]}}